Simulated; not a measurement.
{"formula": "Sc2CuGa", "space_group": "Fm-3m", "property": "relaxed structure and formation energy", "method": {"name": "r²SCAN", "program": "dft", "known_error": "On alloys and other crystals with few anions or none in our tests, it missed measured formation enthalpies by 0.05 eV per atom and volumes by 1.5% on average. Its competing phases and elements may have used one too. Put on one zero, their energies agreed within 0.13 meV per atom in nine of ten, but about one magnetic run in fifty ended in another state."}, "notes": ["A learned potential took the relaxation's first steps, and DFT finished it. No distortion of lower symmetry was looked for, except any that an order of spins or orbitals brings, so the crystal may be unstable against one.", "The hull is built from a list of measured and predicted phases of these elements, in the same method. Most of those were relaxed by a learned potential and then loosely by DFT, which in a few left the potential's cell as it was.", "In our tests the cohesive energies of 22 transition metals missed by 0.4 eV per atom on average, and a compound carries its elements' errors in proportion.", "The states at the Fermi level are averaged over about 0.1 eV.", "The formation energy is relative to hcp Sc (ferromagnetic in r²SCAN, unlike the real metal; the moments lower that metal by about 40 meV per Sc atom), fcc Cu and α-Ga.", "Our list of phases has no other structure of this formula, so none was compared.", "The relaxed crystal is itself among the listed phases, one from the Materials Project."], "structure": {"cell": {"a": 6.591}, "sites": [["Sc", "8c", 0.25, 0.25, 0.25], ["Cu", "4a", 0, 0, 0], ["Ga", "4b", 0.5, 0.5, 0.5]], "relaxed_in": "r²SCAN", "before_relaxation": {"source": "a calculated one from the Open Quantum Materials Database", "space_group": "Fm-3m", "cell": {"a": 6.615}, "sites": [["Sc", "8c", 0.25, 0.25, 0.25], ["Cu", "4a", 0, 0, 0], ["Ga", "4b", 0.5, 0.5, 0.5]]}}, "values": {"formation_energy_eV_per_atom": -0.496, "energy_above_hull_meV_per_atom": 2, "cohesive_energy_eV_per_atom": 4.19, "band_gap_eV": 0.0, "states_at_fermi_level_per_eV_per_atom": 0.53, "unenhanced_sommerfeld_coefficient_mJ_per_K2_per_mol_of_atoms": 1.25, "density_g_per_cm3": 5.18, "volume_Å3_per_atom": 17.9, "magnetic_order": "none", "dimensions_of_bonding": 3, "is_polar": false, "nearest_neighbours_Å": {"Sc–Cu": 2.85, "Sc–Ga": 2.85}, "neighbours": {"Sc": "4 Cu at 2.85 Å, 4 Ga at 2.85 Å and 6 Sc at 3.30 Å", "Cu": "8 Sc at 2.85 Å and 6 Ga at 3.30 Å", "Ga": "8 Sc at 2.85 Å and 6 Cu at 3.30 Å"}, "lowest_mixture_of_other_formulas": [{"formula": "Sc3Ga2", "space_group": "I4/mcm", "share_of_atoms": 0.417, "formation_energy_eV_per_atom": -0.643, "structure_is_from": "the Materials Project"}, {"formula": "ScCu", "space_group": "Pm-3m", "share_of_atoms": 0.333, "formation_energy_eV_per_atom": -0.27, "structure_is_from": "the Materials Project"}, {"formula": "ScCuGa", "space_group": "Imm2", "share_of_atoms": 0.25, "formation_energy_eV_per_atom": -0.561, "structure_is_from": "Alexandria"}], "energy_above_that_mixture_meV_per_atom": 2}, "notes_on_the_results": {"notes": ["No lower state came from starting with parallel or opposed spins."]}, "run_times": {"relaxation_and_ground_state": ["The learned potential PET-MAD, first guess at the structure, which DFT may not use (4 atoms): 11 s on 4 vCPUs (Intel Xeon).", "r²SCAN single point, 11 runs: from 5 s (4 atoms, 432 k-points, light settings) to 14 s (8 atoms, 216 k-points, spin-polarised, light settings) on 4 vCPUs (AMD EPYC), summing to 94 s.", "r²SCAN relaxation, 2 runs (4 atoms, 4 steps): 8 s (8×8×8 k-mesh) and 12 s (14×14×14 k-mesh) on 4 vCPUs (AMD EPYC).", "r²SCAN single point with band energies (4 atoms, 9×9×9 k-mesh, bands at 108 k-points): 9 s on 4 vCPUs (AMD EPYC).", "Together these used 8.9 vCPU-minutes."]}}